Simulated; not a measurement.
{"formula": "Zr3Ir2PdZn3", "space_group": "P-62m", "property": "orbital make-up of the electronic states", "method": {"name": "r²SCAN, with Löwdin's projections of the states", "program": "our DFT code", "known_error": "In our tests on 61 crystals, our DFT code and VASP agreed within 0.05 eV on a centre and 1 point on a share nine times in ten, but another choice of orbitals often changes a share by 10 to 60% of itself, and typically moves a centre by 0.1 eV, or by 0.3 for an early metal's d and 0.7 for a metal's p."}, "notes": ["Our DFT code projects the states on free atoms' orbitals, made orthogonal by Löwdin's method, and our own script averages over energy, so counts and shares are approximate.", "A shell's centre is the mean energy of the middle 80% of its filled states, over all its element's atoms, and its marks are the means around their 10% and 90% points. Its count includes its share of the bonds, so a formally empty shell has one too.", "In our tests against measurement (in arXiv:1505.05245 and arXiv:2007.11150), r²SCAN put the d states of Zn and Cd 1.6 to 3.2 eV too high.", "Energies are from the Fermi level, and states are counted down to −12 eV, or −17 for Zr 4d and Zn 3d. A shell may have gaps between its marks, so its centre is a mean and needn't be a level. Weight in a distant band can pull a mark far out, and the centre too.", "Densities of states are of both spins, and are converged to about 5%, except beside narrow peaks and in dips. Those at the Fermi level are averaged over about 0.1 eV, so beside a steep edge they take in its tail.", "The rest of the states lies in shells that aren't named, such as most elements' outer s, or in no orbital, as between the atoms. Most metals' empty p shells aren't projected on, so their neighbours' counts and shares take in part of that weight.", "These states are calculated without spin–orbit coupling, which would split Ir 5d."], "structure": {"cell": {"a": 7.204, "c": 3.417}, "sites": [["Zr", "3f", 0.4074, 0, 0], ["Ir", "2d", "1/3", "2/3", 0.5], ["Pd", "1a", 0, 0, 0], ["Zn", "3g", 0.7352, 0, 0.5]], "relaxed_in": "r²SCAN", "starting_structure": "a calculated one from the Open Quantum Materials Database"}, "values": {"filled_shells": {"Zr 4d": {"electrons_per_atom": 3.2, "centre_eV": -2.57, "lower_mark_eV": -5.4, "upper_mark_eV": -0.3}, "Ir 5d": {"electrons_per_atom": 8.1, "centre_eV": -3.12, "lower_mark_eV": -4.7, "upper_mark_eV": -1.6}, "Pd 4d": {"electrons_per_atom": 9.5, "centre_eV": -3.46, "lower_mark_eV": -5.2, "upper_mark_eV": -2.4}, "Zn 3d": {"electrons_per_atom": 9.9, "centre_eV": -7.29, "lower_mark_eV": -7.5, "upper_mark_eV": -6.9}}, "states_at_the_fermi_level_per_eV_per_atom": 0.63, "mean_states_per_eV_per_atom_in_ranges_from_the_fermi_level": {"−1.5 to 0 eV": 0.51, "−0.3 to 0 eV": 0.61, "0 to 0.3 eV": 0.65, "0 to 1.5 eV": 0.47}, "shares_at_the_fermi_level_percent": {"Zr 4d": 52, "Ir 5d": 13, "Pd 4d": 3, "Zn 3d": 1, "the rest": 31}, "states_at_the_fermi_level_per_eV_per_atom_of_its_element": {"Zr 4d": 0.99, "Ir 5d": 0.37, "Pd 4d": 0.15, "Zn 3d": 0.011}}, "ground_state": {"method": "r²SCAN", "program": "our DFT code", "energy_above_hull_meV_per_atom": 11, "magnetic_order": "none"}, "notes_on_the_results": {"notes": ["Within 1.5 eV of the Fermi level the density of states, per eV and atom and averaged over about 0.1 eV, is highest (0.74) at the upper end of that range. Within 1.5 eV of the Fermi level it is lowest (0.24) at −1.20 eV."]}, "run_times": {"this_property": ["Our DFT code, r²SCAN single point with density of states (9 atoms, 360 k-points, 2,299-point k-mesh for the density of states): 24 s on 16 vCPUs (AMD EPYC)."]}}